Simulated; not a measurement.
{"formula": "Sr2CuAgSb2", "space_group": "P-6m2", "property": "band gap under pressure", "method": {"name": "r²SCAN+rVV10, from cells of slightly less and more volume with the shape and atoms relaxed, at 0 K", "program": "dft", "known_error": "In our tests of r²SCAN on nine mostly stiff crystals without moments, the gap's dE/d ln V was on average 1.0 eV from the measured one and its dE/dP 7 meV per GPa, though a soft crystal's error per GPa can be many times that."}, "notes": ["The remaining notes are on the crystal's structure and ground state.", "With spin–orbit coupling a gap in r²SCAN+rVV10 is usually too narrow, so it needn't be nearer the real one than the gap without."], "caution": "Some of these results are doubtful; see the notes after them.", "values": {"gap_slope_with_pressure_meV_per_GPa": -30.6, "gap_slope_with_log_volume_eV": 1.48, "least_direct_gap_slope_with_log_volume_eV": -1.44, "hydrostatic_bulk_modulus_GPa": 48.6}, "structure": {"cell": {"a": 4.641, "c": 8.671}, "sites": [["Sr", "2g", 0, 0, 0.248], ["Cu", "1c", "1/3", "2/3", 0], ["Ag", "1f", "2/3", "1/3", 0.5], ["Sb", "1d", "1/3", "2/3", 0.5], ["Sb", "1e", "2/3", "1/3", 0]], "relaxed_in": "r²SCAN+rVV10", "starting_structure": "a calculated one from the Open Quantum Materials Database"}, "ground_state": {"method": "r²SCAN+rVV10", "program": "dft", "energy_above_hull_meV_per_atom": 21, "band_gap_eV": 0.13, "band_gap_with_spin_orbit_eV": 0.0, "magnetic_order": "none"}, "notes_on_the_results": {"notes": ["With 1% less and more volume (steps of 0.01 in ln V), and the shape and atoms relaxed, the pressure changes by +0.50 and −0.48 GPa, which is a bulk modulus of 48.6 GPa. Each 1% of volume changes a by 0.21% and c by 0.59%.", "The r²SCAN+rVV10 gap changes by −15 meV when squeezed and by +15 meV when stretched, so dE/d ln V is 1.48 eV and dE/dP is −30.6 meV per GPa.", "The least direct gap changes by +14 meV when squeezed and by −15 meV when stretched, so its dE/d ln V is −1.44 eV and its dE/dP is 29.6 meV per GPa.", "Spin–orbit coupling closes the gap in r²SCAN+rVV10, so these values, which leave it out, may be far off.", "The remaining notes are on the crystal's structure and ground state.", "The crystal's relaxation began in space group P3m1 with 6 atoms in the primitive cell, and ended within 0.03 Å of the higher symmetry of space group P-6m2.", "In r²SCAN+rVV10, a gap as narrow as this crystal's is often half the real one, or less."]}, "run_times": {"this_property": ["r²SCAN+rVV10 relaxation in a fixed cell, 5 runs (6 atoms, 288 k-points): from 5 s (1 step) to 9 s (2 steps) on 16 vCPUs (Intel Xeon), summing to 37 s.", "r²SCAN+rVV10 single point with band energies, 3 runs (6 atoms, 196 k-points): from 32 s to 33 s (both of those: bands at 112 k-points) on 4 vCPUs (Intel Xeon), summing to 98 s.", "Together these used 16 vCPU-minutes."]}}